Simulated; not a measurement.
{"formula": "Ag2SiS3", "space_group": "P2_1/c", "property": "orbital make-up of the electronic states", "method": {"name": "r²SCAN, with Löwdin's projections of the states", "program": "our DFT code", "known_error": "In our tests on 61 crystals, our DFT code and VASP agreed within 0.05 eV on a centre and 1 point on a share nine times in ten, but another choice of orbitals often changes a share by 10 to 60% of itself, and typically moves a centre by 0.1 eV, or by 0.3 for an early metal's d and 0.7 for a metal's p."}, "notes": ["Our DFT code projects the states on free atoms' orbitals, made orthogonal by Löwdin's method, and our own script averages over energy, so counts and shares are approximate.", "A shell's centre is the mean energy of the middle 80% of its filled states, over all its element's atoms, and its marks are the means around their 10% and 90% points. Its count includes its share of the bonds, so a formally empty shell has one too.", "Energies are from the valence-band top, and states are counted down to −12 eV, or −17 for Si 3p and S 3p. A shell may have gaps between its marks, so its centre is a mean and needn't be a level. Weight in a distant band can pull a mark far out, and the centre too.", "The shares of the highest filled and the lowest empty state are means over any states that are degenerate with them. Those within 0.3 eV can differ, since a flatter band nearby can outweigh that state.", "The remaining notes are on the crystal's structure and ground state.", "r²SCAN puts Cu's and Ag's filled d levels too high, so such a compound's gap is typically 0.6 to 1.1 eV too narrow, and can close."], "caution": "Some of these results are doubtful; see the notes after them.", "values": {"filled_shells": {"Ag 4d": {"electrons_per_atom": 9.9, "centre_eV": -3.11, "lower_mark_eV": -4.5, "upper_mark_eV": -1.5}, "Si 3p": {"electrons_per_atom": 2.2, "centre_eV": null, "lower_mark_eV": null, "upper_mark_eV": -2.4}, "S 3p": {"electrons_per_atom": 4.7, "centre_eV": -3.2, "lower_mark_eV": -6.1, "upper_mark_eV": -0.6}}, "shares_within_0.3_eV_of_the_valence_band_top_percent": {"S 3p": 67, "Ag 4d": 29, "Si 3p": 1, "the rest": 3}, "shares_within_0.3_eV_of_the_conduction_band_bottom_percent": {"S 3p": 8, "Ag 4d": 2, "Si 3p": 1, "the rest": 88}, "shares_of_the_highest_filled_state_percent": {"S 3p": 69, "Ag 4d": 29, "the rest": 2}, "shares_of_the_lowest_empty_state_percent": {"S 3p": 4, "Ag 4d": 2, "Si 3p": 1, "the rest": 93}}, "structure": {"cell": {"a": 6.642, "b": 6.657, "c": 13.241, "beta": 118.19}, "sites": [["Ag", "4e", 0.0089, 0.1092, 0.3931], ["Ag", "4e", 0.2559, 0.5299, 0.7522], ["Si", "4e", 0.3447, 0.6547, 0.4995], ["S", "4e", 0.0589, 0.7499, 0.3485], ["S", "4e", 0.3478, 0.1705, 0.0199], ["S", "4e", 0.391, 0.7035, 0.1501]], "relaxed_in": "r²SCAN", "starting_structure": "a calculated one from the Materials Project"}, "ground_state": {"method": "r²SCAN", "program": "our DFT code", "energy_above_hull_meV_per_atom": 3, "magnetic_order": "none"}, "notes_on_the_results": {"notes": ["Part of Si 3p lies far down, among the s bands, which pull its lower mark down to −13.5 eV, and can pull its centre too, which comes out at −7.29 eV, so neither is given as a value.", "The rest of the states lies in shells that aren't named, such as most elements' outer s, or in no orbital, as between the atoms. At the conduction-band bottom it is so large that the named shells are a poor description. Most metals' empty p shells aren't projected on, so their neighbours' counts and shares take in part of that weight.", "The remaining notes are on the crystal's structure and ground state.", "Learned potentials relaxed some other structures of this formula and put them higher, and DFT didn't calculate them, so one may still be lower."]}, "run_times": {"this_property": ["Our DFT code, r²SCAN single point with density of states (24 atoms, 48 k-points, 405-point k-mesh for the density of states): 1.7 min on 16 vCPUs (AMD EPYC)."]}}